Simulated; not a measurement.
{"formula": "Mg4NbPd5", "space_group": "P4/mmm", "property": "Bader charges", "method": {"name": "r²SCAN, with Bader's analysis of the density", "program": "our DFT code", "known_error": "In our tests on over 100 crystals, our DFT code's and VASP's mean charges of an element differed by 0.01 e in the median, and by about 0.3 e at most, in perchlorates, where our DFT code's match a calculation with all the electrons."}, "notes": ["Sites are numbered by element in the order of the structure's list, and are given only where an element's atoms differ by 0.05 e or more.", "A Bader charge is not an oxidation state: in a salt it's usually smaller, and in an alloy it also counts how the atoms share the space.", "Our own script averages the atoms' charges, and gives any maximum of the density on a bond between two like atoms of a non-metal or metalloid to those atoms.", "Electrons between the atoms, as in an electride, count as an atom's unless the density has a maximum there."], "values": {"mean_charges_e": {"Mg": 1.57, "Nb": 1.03, "Pd": -1.47}, "charges_of_unlike_sites_e": {"Pd1": -1.58, "Pd2": -1.29, "Pd3": -1.58}, "mean_basin_volumes_Å3": {"Mg": 5.5, "Nb": 14.8, "Pd": 24.1}}, "structure": {"cell": {"a": 2.974, "c": 17.773}, "sites": [["Mg", "2g", 0, 0, 0.206], ["Mg", "2g", 0, 0, 0.4022], ["Nb", "1a", 0, 0, 0], ["Pd", "1d", 0.5, 0.5, 0.5], ["Pd", "2h", 0.5, 0.5, 0.1064], ["Pd", "2h", 0.5, 0.5, 0.3042]], "relaxed_in": "r²SCAN", "starting_structure": "a calculated one from the Alexandria database"}, "ground_state": {"method": "r²SCAN", "program": "our DFT code", "energy_above_hull_meV_per_atom": 27, "magnetic_order": "none"}, "run_times": {"this_property": ["Our DFT code, r²SCAN single point with Bader charges (10 atoms, 576 k-points): 24 s on 4 vCPUs (AMD EPYC)."]}}